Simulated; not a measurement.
{"formula": "Rb2ZrBr4F2", "space_group": "C2/m", "property": "refractive index and optical absorption", "method": {"name": "r²SCAN+rVV10 by independent particles, moved to HSE06's gap, without excitons, local fields, phonons or spin–orbit coupling", "program": "dft", "known_error": "In our tests on 54 crystals with direct gaps over 1.2 eV, it missed the refractive index measured below the gap by 3% on average, while Abbe numbers were about a quarter too high, and absorption near the edge was often only half the measured."}, "notes": ["The onsets share the error of HSE06's gap. In our tests on 150 semiconductors to which it gave 1 to 4 eV, HSE06 missed the measured gap by 0.3 eV on average, and was up to about 1 eV too narrow in ionic ones.", "The remaining notes are on the crystal's structure and ground state.", "The gap of a halide in r²SCAN+rVV10 is typically 25 to 35% too narrow, by our tests."], "values": {"refractive_index_at_long_wavelengths": 1.76, "electronic_permittivity": 3.09, "refractive_index_at_589_nm": 1.8, "refractive_index_at_589_nm_by_polarisation": {"at 11° from a": 1.68, "along b": 1.85, "at 52° from c": 1.86}, "birefringence_at_long_wavelengths": 0.148, "birefringence_at_589_nm": 0.179, "abbe_number": 24, "onset_of_direct_absorption_at_1_per_μm_eV": 4.2, "onset_above_band_gap_eV": 0.28, "onset_of_direct_absorption_at_10_per_μm_eV": 4.35, "direct_absorption_at_589_nm_per_μm": 0, "efficiency_of_an_ideal_solar_cell_0.5_μm_thick_by_direct_absorption_percent": 0.0}, "structure": {"cell": {"a": 9.557, "b": 10.389, "c": 6.994, "beta": 130.44}, "sites": [["Rb", "4g", 0, 0.2058, 0], ["Zr", "2c", 0, 0, 0.5], ["Br", "4h", 0, 0.2555, 0.5], ["Br", "4i", 0.2977, 0, 0.9809], ["F", "4i", 0.1387, 0, 0.3793]], "relaxed_in": "r²SCAN+rVV10", "starting_structure": "a calculated one, made by putting other elements into a structure from the Materials Project or the Crystallography Open Database and relaxing it with the learned potential PET-OMat"}, "ground_state": {"method": "r²SCAN+rVV10", "program": "dft", "energy_above_hull_meV_per_atom": 45, "magnetic_order": "none"}, "notes_on_the_results": {"notes": ["Every transition is moved up by 0.76 eV, which makes the least direct gap 3.94 eV, as in HSE06. The band gap in HSE06 is 3.92 eV, and without phonons nothing is absorbed between the two.", "The transition across r²SCAN+rVV10's least direct gap, at Γ, is forbidden or nearly so: its Kane energy 2|p|²/m is under 0.01 eV. The first transition at that point whose mean Kane energy is 1 eV or more lies 0.44 eV higher.", "Some polarisation reaches 1 per μm at 4.10 eV, and at 5.33 eV all of them do, a spread of 1.23 eV. The first polarisation lies at 53° from c and the last at 20° from a, 83° apart.", "Up to 11 eV, the mean ε₂, smoothed by 0.1 eV, has 6 peaks, of which the lowest in energy and the most prominent are 2.7 at 4.5 eV, 1.8 at 5.5 eV, 4.6 at 8.5 eV and 3.8 at 9.2 eV."]}, "run_times": {"this_property": ["HSE06 single point with band energies (9 atoms, 3×3×3 k-mesh, bands at 5 k-points): 6 s on 16 vCPUs (AMD EPYC).", "r²SCAN+rVV10 single point with independent-particle optics (9 atoms, 60 k-points, 88 bands, k·p interpolation between the k-points): 73 s on 4 vCPUs (Intel Xeon).", "r²SCAN+rVV10 single point with independent-particle optics (9 atoms, 60 k-points, 1 k-point for the optics, 26 empty bands): 34 s on 4 vCPUs (Intel Xeon).", "Together these used 8.7 vCPU-minutes."]}}